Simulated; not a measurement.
{"material": "amorphous SiO₂/largely crystalline HfO₂ with an oxide layer of 75% V and 25% Lu", "family": "dipole layers between amorphous silica and largely crystalline hafnia", "design": {"dopant": "Lu", "codopant": "V", "share": 75}, "added_cations_1e14_per_cm2": {"Lu": 1.81, "V": 5.44}, "method": "Learned potentials made this structure. NEP89 quenched the two films, and PET-MAD relaxed them, and then, with every mass set to 25 u, melted the middle of the stack at 5000 K, held it at 3200 K for 4.5 ps, cooled it to 1400 K in 9 ps and then to 100 K, and relaxed it. r²SCAN at 500 eV (PAW, Γ point, dipole correction) then relaxed it for up to 12 steps, towards 0.12 eV/Å. Atoms tagged 0 stayed where the potentials put them, and those tagged 2 moved as one body. The undoped stacks' and crystalline oxides' values were calculated beforehand in the DFT code, with the same PAW files. A threshold shift is the vacuum step of a blank, which is the same stack with a layer of HfO₂, less this stack's.", "check_against_measurements": "This method missed its check: for six elements, differences between mean shifts were 0.32 V off, where 0.25 was allowed and predicting no change gives 0.44. That supports a large change's direction, and not its size. The other quantities are unchecked. No measured shift was compared for Lu. No measured shift was compared for V.", "limits": "There is no silicon channel, gate metal or fixed charge, and the layer was put at the interface by hand. The potentials have no explicit long-range electrostatics. PET-MAD's energies favour large dipoles more than r²SCAN's do, so it probably exaggerates differences between layers. The slab's free faces can set its gap. The melt's height is fixed by an assumed volume for each oxide, which the added thickness mostly repeats.", "note": "This is one small glass. Its step scatters from glass to glass by 0.6 to 1.2 V, depending on the layer, so only the mean of many is a prediction. A state's shares are as the DFT code divides it among the atoms, and another division would give other shares.", "zero_of_the_shifts": "The blank only adds HfO₂ to HfO₂, which should shift nothing, yet its vacuum step lies 0.26 ± 0.05 V from that of the stack with no layer, for an unknown cause. So the zero of these shifts is unsure by about that much, and those from the blank were mostly more negative than the measured ones. This layer's mean shift is negative from the blank and positive from the stack with no layer, so the calculation doesn't show which way it moves a threshold.", "threshold_shift_of_all_cells_V": {"mean": -0.112, "standard_error": 0.066, "cells": 127, "mean_from_the_stack_with_no_layer": 0.15}, "r2SCAN": {"vacuum_step_hafnia_less_silica_eV": -0.914, "slab_gap_eV": 1.958, "highest_filled_state_shares": {"O": 0.93, "Si": 0.0, "Hf": 0.06, "Lu": 0.0, "V": 0.0}, "lowest_empty_state_shares": {"O": 0.24, "Si": 0.0, "Hf": 0.03, "Lu": 0.01, "V": 0.72}, "threshold_shift_V": -0.455, "largest_force_left_eV_per_angstrom": 0.578, "dopants": {"Lu": {"effective_coordination_number": 5.53, "oxygen_bond_angstrom": 2.211, "share_of_its_oxygens_on_Si": 0.33, "share_of_its_oxygens_on_Hf": 0.42}, "V": {"effective_coordination_number": 3.63, "oxygen_bond_angstrom": 1.714, "share_of_its_oxygens_on_Si": 0.25, "share_of_its_oxygens_on_Hf": 0.46}}, "Si_O_Si_bridges": 44, "oxygens_on_one_Si": 8, "O_O_bonds": 0}, "structure_from_the_learned_potentials": {"cell_angstrom": [10.5, 10.5, 30.0], "elements": "O O Si O O O O Si Si O O Si O O O Si O O Si Si Si O O Si O O O Si O O Si Si O O O O O Si Si O O O Si Si O O Si O O Si O O O O O O O O O Si O Si Si O O O O Si Si O O Si Hf O O O Hf Hf O O O Hf O Hf O Hf Hf O O Hf Hf O O O O Hf O O O O Hf Hf O Hf Hf O O O O O O O O O Hf Hf Hf Hf O O O O O Hf O O Hf O O O O Hf O O O Hf Hf O O O Hf O O O Lu V V O O O Lu O O O V O O O O O V V V O O O O O O O", "tags": "10001011101011000110110111110011001110110101000100010101111001010000100011221212111121222222212221121212211211221112122212211111111212221122122111111111111111111111111111", "positions_angstrom": [[9.25, 3.428, 10.895], [0.514, 7.755, 8.158], [7.578, 5.099, 6.197], [5.448, 2.96, 7.551], [3.377, 10.063, 16.101], [6.96, 9.418, 5.98], [8.092, 7.366, 11.912], [8.747, 2.112, 11.718], [3.474, 0.048, 9.561], [1.35, 4.02, 5.612], [2.912, 0.41, 11.022], [0.034, 3.964, 6.597], [4.172, 0.271, 13.311], [3.461, 8.143, 11.394], [3.249, 5.728, 5.843], [6.077, 6.374, 8.45], [7.47, 6.648, 5.623], [9.926, 5.928, 9.962], [3.213, 1.184, 12.426], [3.808, 7.034, 6.607], [4.409, 3.962, 11.402], [7.688, 1.465, 10.645], [5.039, 7.69, 5.778], [0.517, 0.4, 13.19], [1.109, 4.404, 11.277], [5.679, 8.533, 17.737], [3.809, 2.649, 12.074], [4.928, 8.235, 10.653], [6.71, 7.757, 7.884], [0.316, 5.029, 7.788], [7.933, 0.398, 9.447], [2.152, 8.21, 12.412], [4.504, 6.445, 7.981], [2.979, 3.756, 7.684], [9.922, 1.079, 12.146], [4.728, 9.491, 9.632], [9.571, 5.387, 12.588], [4.164, 3.02, 8.508], [10.039, 4.8, 11.156], [1.132, 9.465, 12.548], [4.05, 3.232, 5.36], [2.021, 6.119, 9.532], [5.555, 2.891, 5.944], [8.5, 6.426, 13.168], [9.461, 0.794, 8.791], [3.743, 1.508, 8.916], [9.966, 0.881, 7.261], [7.982, 9.478, 10.277], [0.534, 10.145, 6.949], [2.902, 4.169, 6.092], [2.411, 9.718, 8.688], [5.715, 6.889, 10.034], [6.595, 4.036, 5.432], [7.957, 2.621, 13.061], [0.008, 2.388, 6.984], [10.451, 0.231, 14.674], [5.915, 8.761, 11.845], [3.523, 5.289, 11.685], [1.356, 6.891, 11.943], [0.559, 6.25, 8.799], [9.084, 4.483, 6.031], [7.538, 8.876, 11.725], [1.488, 8.949, 7.602], [4.553, 3.865, 9.804], [8.576, 0.774, 6.451], [6.12, 1.372, 5.769], [6.996, 5.216, 7.732], [7.029, 0.372, 6.705], [2.077, 5.692, 11.107], [2.605, 8.134, 6.716], [6.599, 0.377, 8.33], [6.583, 7.89, 6.259], [1.547, 3.873, 16.234], [3.105, 9.126, 20.995], [6.532, 5.566, 24.632], [1.613, 0.318, 22.826], [4.465, 3.838, 20.49], [2.724, 9.065, 23.108], [5.24, 1.375, 16.672], [9.39, 3.816, 22.628], [5.592, 8.878, 20.529], [1.78, 5.684, 19.095], [5.747, 3.42, 14.551], [9.723, 3.846, 20.653], [4.09, 2.068, 24.596], [1.842, 2.106, 19.167], [0.138, 0.314, 24.213], [4.143, 0.318, 22.632], [9.339, 2.067, 24.588], [2.727, 2.067, 23.117], [7.974, 5.565, 23.104], [9.337, 5.57, 24.584], [6.534, 9.061, 24.633], [8.345, 9.655, 16.112], [1.281, 2.066, 24.64], [5.389, 0.312, 24.217], [4.141, 3.815, 22.633], [0.246, 9.091, 20.583], [2.976, 1.954, 20.939], [6.86, 3.813, 22.825], [4.187, 7.444, 20.63], [5.387, 7.312, 24.211], [8.253, 9.121, 20.948], [5.388, 3.814, 24.218], [7.976, 2.064, 23.11], [8.248, 5.492, 20.983], [8.549, 3.956, 19.012], [1.61, 3.816, 22.827], [5.506, 2.07, 20.799], [8.47, 0.17, 18.875], [9.388, 7.314, 22.621], [6.86, 0.314, 22.823], [0.462, 0.798, 18.441], [8.15, 2.197, 17.273], [7.041, 1.999, 19.284], [0.135, 3.815, 24.216], [7.131, 9.155, 19.232], [2.724, 5.567, 23.11], [1.28, 5.568, 24.634], [9.392, 0.319, 22.625], [5.956, 0.353, 19.1], [4.138, 7.313, 22.626], [6.533, 2.062, 24.637], [4.416, 0.299, 20.525], [8.269, 2.056, 20.896], [3.013, 3.832, 19.11], [9.817, 0.264, 20.402], [5.518, 5.751, 20.476], [2.966, 5.689, 20.931], [8.468, 4.866, 16.564], [0.476, 7.09, 18.836], [0.135, 7.315, 24.208], [5.985, 3.709, 19.036], [1.607, 7.316, 22.816], [4.09, 9.063, 24.583], [7.974, 9.064, 23.102], [7.078, 5.476, 19.249], [2.236, 5.602, 16.993], [6.858, 7.315, 22.815], [1.282, 9.062, 24.633], [9.755, 7.368, 20.39], [9.339, 9.066, 24.578], [4.088, 5.568, 24.588], [8.969, 7.442, 14.369], [4.428, 9.15, 14.515], [8.009, 8.896, 14.66], [6.757, 3.893, 13.439], [0.932, 7.533, 15.755], [5.911, 4.195, 11.943], [1.79, 1.429, 13.181], [9.774, 0.677, 16.637], [0.586, 3.911, 18.208], [3.36, 0.693, 18.759], [2.802, 7.868, 13.878], [3.748, 0.93, 16.991], [0.361, 2.169, 20.591], [10.306, 2.903, 16.023], [3.512, 7.061, 18.723], [1.698, 5.153, 14.638], [2.566, 2.288, 16.782], [9.155, 3.612, 17.254], [4.746, 7.186, 17.434], [2.178, 6.666, 15.371], [6.43, 8.426, 14.784], [8.023, 9.72, 13.058], [8.068, 7.3, 19.037], [3.974, 7.276, 15.895], [7.327, 5.522, 13.838], [0.355, 5.441, 20.653], [5.834, 5.939, 17.586]]}, "structure_after_r2SCAN": {"cell_angstrom": [10.5, 10.5, 30.0], "elements": "O O Si O O O O Si Si O O Si O O O Si O O Si Si Si O O Si O O O Si O O Si Si O O O O O Si Si O O O Si Si O O Si O O Si O O O O O O O O O Si O Si Si O O O O Si Si O O Si Hf O O O Hf Hf O O O Hf O Hf O Hf Hf O O Hf Hf O O O O Hf O O O O Hf Hf O Hf Hf O O O O O O O O O Hf Hf Hf Hf O O O O O Hf O O Hf O O O O Hf O O O Hf Hf O O O Hf O O O Lu V V O O O Lu O O O V O O O O O V V V O O O O O O O", "tags": "10001011101011000110110111110011001110110101000100010101111001010000100011221212111121222222212221121212211211221112122212211111111212221122122111111111111111111111111111", "positions_angstrom": [[9.289, 3.42, 10.812], [0.514, 7.755, 8.158], [7.578, 5.099, 6.197], [5.448, 2.96, 7.551], [3.8, 9.89, 15.786], [6.96, 9.418, 5.98], [8.16, 7.313, 11.854], [8.816, 2.106, 11.655], [3.51, 0.036, 9.537], [1.35, 4.02, 5.612], [2.984, 0.396, 11.014], [0.034, 3.964, 6.597], [4.436, 0.429, 13.194], [3.517, 8.126, 11.183], [3.249, 5.728, 5.843], [6.077, 6.374, 8.45], [7.47, 6.648, 5.623], [9.953, 5.93, 9.97], [3.299, 1.188, 12.4], [3.808, 7.034, 6.607], [4.469, 3.965, 11.407], [7.723, 1.417, 10.65], [5.039, 7.69, 5.778], [0.57, 0.283, 12.97], [1.179, 4.378, 11.212], [6.408, 8.598, 17.305], [3.726, 2.722, 12.084], [5.024, 8.25, 10.584], [6.71, 7.757, 7.884], [0.316, 5.029, 7.788], [7.94, 0.373, 9.426], [2.303, 8.194, 12.296], [4.504, 6.445, 7.981], [2.979, 3.756, 7.684], [10.081, 1.138, 11.982], [4.81, 9.525, 9.588], [9.668, 5.337, 12.563], [4.164, 3.02, 8.508], [10.104, 4.766, 11.119], [1.2, 9.384, 12.339], [4.05, 3.232, 5.36], [2.033, 6.127, 9.502], [5.555, 2.891, 5.944], [8.663, 6.449, 13.13], [9.461, 0.794, 8.791], [3.743, 1.508, 8.916], [9.966, 0.881, 7.261], [7.982, 9.412, 10.165], [0.534, 10.145, 6.949], [2.902, 4.169, 6.092], [2.411, 9.718, 8.688], [5.786, 6.88, 10.024], [6.595, 4.036, 5.432], [8.071, 2.635, 13.019], [0.008, 2.388, 6.984], [10.325, -0.07, 14.373], [6.007, 8.743, 11.835], [3.617, 5.32, 11.596], [1.482, 6.848, 11.971], [0.559, 6.25, 8.799], [9.084, 4.483, 6.031], [7.676, 8.848, 11.666], [1.488, 8.949, 7.602], [4.627, 3.817, 9.812], [8.576, 0.774, 6.451], [6.12, 1.372, 5.769], [6.996, 5.216, 7.732], [7.029, 0.372, 6.705], [2.145, 5.674, 11.067], [2.605, 8.134, 6.716], [6.599, 0.377, 8.33], [6.583, 7.89, 6.259], [2.404, 3.81, 15.857], [4.11, 9.2, 20.514], [7.525, 5.649, 24.142], [2.606, 0.401, 22.336], [5.391, 3.908, 20.005], [3.717, 9.148, 22.618], [5.953, 0.902, 15.921], [10.383, 3.899, 22.138], [6.589, 8.94, 19.951], [2.712, 5.743, 18.675], [5.925, 3.507, 14.591], [10.67, 3.906, 20.152], [5.083, 2.151, 24.107], [2.796, 2.122, 18.738], [1.131, 0.398, 23.724], [5.136, 0.402, 22.142], [10.332, 2.151, 24.098], [3.72, 2.151, 22.627], [8.967, 5.648, 22.614], [10.33, 5.654, 24.094], [7.527, 9.144, 24.143], [8.952, 9.479, 16.292], [2.274, 2.149, 24.15], [6.382, 0.395, 23.727], [5.134, 3.898, 22.143], [1.222, 9.14, 20.159], [3.969, 2.023, 20.457], [7.853, 3.896, 22.336], [5.182, 7.52, 20.136], [6.38, 7.396, 23.721], [9.219, 9.205, 20.387], [6.381, 3.897, 23.728], [8.969, 2.148, 22.62], [9.214, 5.575, 20.482], [9.455, 4.032, 18.507], [2.604, 3.899, 22.337], [6.474, 2.139, 20.334], [9.415, 0.336, 18.462], [10.381, 7.398, 22.131], [7.853, 0.397, 22.333], [1.388, 0.798, 18.059], [8.926, 2.262, 16.813], [7.972, 2.106, 18.867], [1.128, 3.899, 23.726], [8.095, 9.248, 18.57], [3.717, 5.65, 22.621], [2.273, 5.651, 24.144], [10.385, 0.402, 22.136], [6.907, 0.46, 18.56], [5.131, 7.396, 22.137], [7.526, 2.145, 24.147], [5.418, 0.335, 20.032], [9.239, 2.181, 20.448], [3.905, 3.878, 18.648], [10.792, 0.307, 19.988], [6.476, 5.828, 20.011], [3.944, 5.748, 20.46], [9.49, 4.88, 15.984], [1.412, 7.158, 18.381], [1.128, 7.398, 23.718], [6.891, 3.794, 18.56], [2.6, 7.399, 22.326], [5.084, 9.147, 24.093], [8.967, 9.148, 22.613], [8.004, 5.567, 18.771], [3.137, 5.55, 16.592], [7.851, 7.398, 22.325], [2.275, 9.146, 24.143], [10.674, 7.446, 19.909], [10.332, 9.149, 24.088], [5.082, 5.651, 24.098], [9.321, 7.507, 14.204], [4.982, 9.173, 14.124], [8.659, 9.086, 14.609], [6.913, 3.943, 13.447], [1.525, 7.329, 15.546], [5.961, 4.172, 11.996], [1.88, 1.226, 13.219], [10.438, 0.641, 16.476], [1.441, 3.916, 17.756], [4.279, 0.666, 18.325], [3.168, 7.998, 13.659], [4.469, 0.734, 16.513], [1.334, 2.243, 20.158], [11.186, 2.747, 15.662], [4.411, 7.074, 18.266], [2.427, 5.115, 14.292], [3.455, 2.243, 16.38], [10.044, 3.618, 16.772], [5.586, 7.208, 16.928], [2.842, 6.627, 15.068], [7.046, 8.746, 14.702], [8.347, 9.735, 12.825], [8.984, 7.364, 18.531], [4.726, 7.256, 15.406], [7.471, 5.593, 13.841], [1.31, 5.497, 20.202], [6.751, 6.029, 17.098]]}, "run_times": ["melt and quench of 2 cells with the learned potential PET-MAD, 64 runs (170 atoms): 2,165 to 5,495 s each on 4 vCPUs (AMD EPYC, Intel Xeon).", "r²SCAN relaxation, 128 runs (170 atoms): 115 to 897 s each on 16 vCPUs (AMD EPYC, Intel Xeon).", "HSE06 single point, 4 runs (170 atoms): 672 to 1,406 s each on 16 vCPUs (AMD EPYC, Intel Xeon)."]}